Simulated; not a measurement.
{"formula": "Na2HgO2", "space_group": "I4/mmm", "property": "point defect", "of": {"defect": "Na on Hg's site"}, "method": {"name": "r²SCAN supercell at one k-point, searched from several starting structures in PBEsol, corrected for its size, and set against HSE06's band edges", "program": "VASP 6.6.1, with our DFT code for the band edges and the permittivity, and pydefect 0.10.1 for the correction"}, "notes": ["Charges from +1 to −1 were calculated, in a supercell of 60 atoms whose images lie 9.8 Å apart. There, at one mean-value k-point, away from Γ, VASP relaxed nine defect structures with PBEsol, and then, with r²SCAN, the best at each charge that the defect held. A relaxation stops, often at its first step in the second functional, once it is predicted to gain under 4 meV more in the first or 8 meV in the second, and that gain is counted. One that runs out of steps may have up to 50 meV left. The size correction (after Kumagai and Oba) uses a static permittivity of 5.8 to 7.3 by axis.", "The band edges are HSE06's, by our DFT code, 3.0 eV apart. Aligned by the mean electrostatic potential, HSE06's valence-band top lies 0.75 eV below r²SCAN's, and its conduction-band bottom 0.11 eV above r²SCAN's, whose gap is 2.09 eV with the supercell's settings. These values leave out spin–orbit coupling, which narrows the ground state's gap by 0.09 eV. Unless it is said below, a deep level stays put while those edges move, so its depth changes by that edge's shift.", "Each charge's spin was chosen at a k-point that splits degenerate levels, and in PBEsol unless another came close there, so a higher one may be the true one. Only the nearest neighbours are listed, so longer bonds may be left out.", "The remaining notes are on the crystal's structure and ground state.", "The gap in r²SCAN is typically 20 to 30% too narrow, by our tests."], "caution": "Some of these results are doubtful; see the notes after them.", "values": {"stable_charges": null, "transition_levels": null, "formation_energy_with_fermi_level_at_valence_band_top_eV": null, "formation_energy_with_fermi_level_in_mid_gap_eV": null}, "structure": {"cell": {"a": 3.388, "c": 13.296}, "sites": [["Na", "4e", 0, 0, 0.3229], ["Hg", "2a", 0, 0, 0], ["O", "4e", 0, 0, 0.1487]], "relaxed_in": "r²SCAN", "starting_structure": "a measured one from the Crystallography Open Database"}, "ground_state": {"method": "r²SCAN", "program": "our DFT code", "energy_above_hull_meV_per_atom": 0, "magnetic_order": "none"}, "notes_on_the_results": {"notes": ["The defect's levels aren't settled, since at a charge of 0 a run didn't finish or didn't settle.", "The study goes on without counting those runs of the defect, so none of the numbers below is settled. As the Fermi level rises through the gap, the defect's charge goes from +1 to 0, then −1. (+1/0) isn't settled: it comes out 0.65 eV above the valence-band top and 2.30 eV below the conduction-band bottom, but would move towards the trapped hole's level by as much as that one is too deep. The crossing (+1/−1) doesn't depend on that, and lies 1.30 eV above the valence-band top. (0/−1) lies 1.94 eV above the valence-band top and 1.02 eV below the conduction-band bottom: its hole traps itself on a single O (one with 6 Na neighbours). That comes from the closed shell's own orbital, counted from the band edge, which avoids the self-interaction that spreads such a carrier. This level moves with that edge, so HSE06's shift is no part of its depth. A missing state could only deepen the acceptor level.", "At a charge of −1, it has 2 O at 2.10 Å, where Hg had 2 O at 1.98 Å. At a charge of +1, with two unpaired electrons and 81% of the atoms' spin on two O, it has 2 O at 2.15 Å, where Hg had 2 O at 1.98 Å. At a charge of 0 the defect has the trapped hole. 85% of its orbital is on one O. The O's 6 bonds to Na, of 2.10 to 2.32 Å, lengthen by between 0.02 and 0.10 Å. Farther out, two O at 3.44 Å move most, by 0.20 Å inwards.", "Formation energy, not settled: 1.17 eV with the Fermi level in mid-gap (0.52 eV at the valence-band top and 0.16 eV at the conduction-band bottom), under the conditions of growth that favour the defect most, with chemical potentials, counted from the elements at 0 K, of −1.48 eV for Na and −0.87 eV for Hg, in equilibrium with O₂ gas at 1000 K and 1 bar and solid Na₂O from the Materials Project. Under the conditions that favour it least, it costs 1.30 eV more.", "At a charge of 0 the defect can capture an electron from the conduction-band bottom, which frees 1.02 eV. Its luminescence isn't settled, since its levels aren't, so these numbers are only for information. The atoms then move, by 2.5 amu^½ Å in mass-weighted distance, and give 0.59 eV to phonons, so the emission peaks at 0.43 eV. Of that relaxation, 0.26 eV is the correction for the cell's size, mostly for the ions' polarisation beyond it. The motion and its forces are only those within the cell. By the forces that set off that motion, the phonons' mean energy is 36 meV, and so the Huang–Rhys factor is 16. That makes the band 0.35 eV wide at half its height in the cold, and 0.44 eV at 300 K. The two states' parabolas cross 0.08 eV up, which is the classical barrier to capture without light. Any error in HSE06's gap passes into these energies.", "The remaining notes are on the crystal's structure and ground state.", "Learned potentials relaxed some other structures of this formula and put them higher, and DFT didn't calculate them, so one may still be lower."], "on_the_method": {"known_error": "This sort of defect wasn't checked systematically, but donors' levels deeper than 0.1 eV were 0.4 eV from measured ones on average, and anion vacancies' 0.6 eV; formation energies were 0.5 eV off for Schottky and Frenkel pairs, nearly all in halides, and a like calculation of neutral oxygen vacancies was 0.8 eV off."}}, "run_times": {"this_property": ["Our DFT code, r²SCAN single point (5 atoms, 147 k-points): 3 s on 4 vCPUs (AMD EPYC).", "Our DFT code, HSE06 single point with band energies, 2 runs (5 atoms, 147 k-points): 14 s (bands at 1 k-point) and 19 s (bands at 2 k-points) on 16 vCPUs (AMD EPYC).", "Our DFT code, r²SCAN single point with band energies (5 atoms, 243 k-points, bands at 4 k-points): 5 s on 4 vCPUs (AMD EPYC).", "Our DFT code, r²SCAN DFPT Γ-point phonons, permittivity and Born charges with their ground state (5 atoms, 243 k-points, further k-points of its own for the field's response): 24 s on 4 vCPUs (AMD EPYC).", "pydefect, finite-size charge corrections, 15 runs: 2 to 3 s each on 4 vCPUs (AMD EPYC), summing to 40 s.", "Its runs, timed or not, include those on the perfect crystal, and any on an element, but not those behind its hull of competing phases."]}}